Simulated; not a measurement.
{"formula": "ScRu2Al", "space_group": "Imm2", "property": "electric field gradients and quadrupole couplings", "method": {"name": "r²SCAN", "program": "dft", "known_error": "In our tests on 74 crystals, 83 quadrupole couplings of various elements lay typically 10% from the measured ones, and within 25% four times in five, though small ones can be far off."}, "notes": ["The gradients are for atoms at rest. Vzz is the tensor's principal value of largest size. A coupling is the size of eQVzz/h, for the isotope's tabulated quadrupole moment Q (Stone, IAEA, INDC(NDS)-0833, 2021). A site's number counts its element's sites in the structure's order."], "caution": "Some of these results are doubtful; see the notes after them.", "values": {"sites": {"Sc": {"Vzz_1e21_V_per_m2": -2.89, "asymmetry": 0.92, "isotope": "45Sc", "quadrupole_coupling_size_MHz": 15.4, "highest_NQR_line_MHz": 2.99}, "Ru1": {"Vzz_1e21_V_per_m2": 7.19, "asymmetry": 0.33, "isotope": "101Ru", "quadrupole_coupling_size_MHz": 79.9, "highest_NQR_line_MHz": 23.5}, "Ru2": {"Vzz_1e21_V_per_m2": -6.08, "asymmetry": 0.38, "isotope": "101Ru", "quadrupole_coupling_size_MHz": 67.7, "highest_NQR_line_MHz": 19.8}, "Al": {"Vzz_1e21_V_per_m2": -1.29, "asymmetry": 0.2, "Vzz_axis": "along b", "isotope": "27Al", "quadrupole_coupling_size_MHz": 4.56, "highest_NQR_line_MHz": 1.36}}}, "structure": {"cell": {"a": 3.078, "b": 4.232, "c": 9.213}, "sites": [["Sc", "2a", 0, 0, 0], ["Ru", "2a", 0, 0, 0.4901], ["Ru", "2b", 0, 0.5, 0.7544], ["Al", "2b", 0, 0.5, 0.2263]], "relaxed_in": "r²SCAN", "starting_structure": "a calculated one from the Alexandria database"}, "ground_state": {"method": "r²SCAN", "program": "dft", "energy_above_hull_meV_per_atom": 72, "magnetic_order": "none"}, "notes_on_the_results": {"notes": ["By Löwdin's projections, Al's p orbital along the axis of Vzz holds 0.82 electrons, and the two across it 0.76 each on average. These counts move charge from anions to cations, so they compare only between sites with like neighbours, and to about 0.03 electron. In our tests an imbalance of under 0.2 electron followed the gradient poorly.", "At Sc, Ru1 and Ru2, a coarser mesh of k-points may change the gradient by up to a quarter, or by 0.04 × 10²¹ V/m² where it is small.", "Where the asymmetry is near 1, Vzz's sign and axis say little.", "The remaining notes are on the crystal's structure and ground state.", "Another structure of this formula, one from Alexandria in space group P4/mmm, lies 64 meV per atom below the crystal."]}, "run_times": {"this_property": ["r²SCAN single point with electric field gradients, 2 runs (4 atoms): 27 s (6,561 k-points) and 44 s (17,496 k-points) on 16 vCPUs (Intel Xeon).", "r²SCAN single point (4 atoms, 3,888 k-points): 67 s on 4 vCPUs (Intel Xeon).", "Together these used 23 vCPU-minutes."]}}